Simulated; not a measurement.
{"formula": "CuSCN", "space_group": "P6_3mc", "property": "surface energy and band edges", "of": {"face": "(2 1 -3 0)", "termination": "CuSCN, with CuSCN at 0.41 Å beneath it as cut"}, "method": {"name": "r²SCAN on a slab, with HSE06 for the band edges that are marked so", "program": "dft", "known_error": "In our tests on ten faces, ionisation energies were on average 0.4 eV off in HSE06 and 0.8 in r²SCAN, and up to 1.1 and 1.7 too low (MgO), and seven faces' affinities 0.3 and 0.4 eV off on average, and up to 0.9 and 1.2; the surface energy is untested."}, "notes": ["The cut breaks 5.5 Cu–S (2.31 Å) bonds per nm², for the two new faces together.", "The slab is bare and stoichiometric. A learned potential (PET-OMat) chose its cut and starting positions, from which r²SCAN relaxed it, with its middle held. A reconstruction may have been missed.", "The remaining notes are on the crystal's structure and ground state.", "r²SCAN puts Cu's and Ag's filled d levels too high, so such a compound's gap is typically 0.6 to 1.1 eV too narrow, and can close."], "caution": "Some of these results are doubtful; see the notes after them.", "values": {"surface_energy_J_per_m2": 0.13, "ionisation_energy_eV": 4.89, "electron_affinity_eV": 2.72, "ionisation_energy_hse06_eV": 5.54, "electron_affinity_hse06_eV": 2.35, "gap_at_face_eV": 2.17, "tensile_surface_stress_averaged_over_directions_N_per_m": -0.3, "outer_atoms_move_out_from_slab_middle_A": {"Cu": -0.76, "C": -0.17, "N": -0.37, "S": 0.17}}, "measured": ["Measured on CuSCN (beta-CuSCN, P63mc): ionisation energy 5.72 eV (film, synchrotron photoelectron spectroscopy)."], "structure": {"cell": {"a": 3.789, "c": 10.915}, "sites": [["Cu", "2b", "1/3", "2/3", 0], ["C", "2b", "1/3", "2/3", 0.2793], ["N", "2b", "1/3", "2/3", 0.1726], ["S", "2b", "1/3", "2/3", 0.4315]], "relaxed_in": "r²SCAN", "starting_structure": "a calculated one from the Materials Project", "slab": {"atoms": 112, "thickness_A": 17.4, "surface_cell": {"a": 10.02, "b": 10.91, "gamma": 90.0}}}, "ground_state": {"method": "r²SCAN", "program": "dft", "energy_above_hull_meV_per_atom": 286, "magnetic_order": "none"}, "notes_on_the_results": {"notes": ["The face is weakly bound and r²SCAN lacks long-range dispersion forces, so its surface energy may be too low.", "Another cut of this face gives 0.22 J/m²."]}, "run_times": {"this_property": ["The learned potential PET-OMat, first guess at the structure, which DFT may not use (8 atoms): 8 s on 4 vCPUs (Intel Xeon).", "The learned potential PET-OMat, screening and relaxations of candidate slabs, 3 runs (at most 128 atoms): from 85 s (1 face) to 6.7 min (13 faces) on 16 vCPUs (AMD EPYC), summing to 10 min.", "r²SCAN relaxation in a fixed cell, 3 runs (cell with vacuum, 5 steps): from 65 s (48 atoms, 6 k-points) to 1.7 min (32 atoms, 10 k-points) on 4 vCPUs, summing to 4.5 min.", "r²SCAN single point, 6 runs: from 9 s (8 atoms, 104 k-points) to 1.8 min (72 atoms, 4 k-points, cell with vacuum) on 4 vCPUs, summing to 3.8 min.", "r²SCAN relaxation in a fixed cell, 5 runs (cell with vacuum): from 32 s (72 atoms, 6 k-points, 3 steps) to 1.8 min (112 atoms, 4 k-points, 7 steps) on 16 vCPUs (AMD EPYC), summing to 5.6 min.", "r²SCAN single point, 7 runs (cell with vacuum): from 17 s (48 atoms, 12 k-points) to 40 s (112 atoms, 4 k-points) on 16 vCPUs (AMD EPYC), summing to 3.1 min.", "r²SCAN single point, 2 runs (cell with vacuum): 27 s (32 atoms, 8 k-points) and 33 s (48 atoms, 4 k-points) on 4 vCPUs (AMD EPYC).", "r²SCAN single point with band energies, 4 runs (cell with vacuum): from 66 s (48 atoms, 12 k-points, bands at 21 k-points) to 2.5 min (112 atoms, 4 k-points, bands at 12 k-points) on 16 vCPUs (AMD EPYC), summing to 7.5 min.", "r²SCAN single point with band energies, 2 runs (8 atoms, bands at 1 k-point): 7 s (108 k-points) and 7 s (72 k-points) on 4 vCPUs (AMD EPYC).", "HSE06 single point with band energies (8 atoms, 108 k-points, bands at 2 k-points): 17 s on 16 vCPUs (AMD EPYC).", "HSE06 single point, 4 runs (cell with vacuum): from 53 s (48 atoms, 4 k-points) to 3.6 min (72 atoms, 4 k-points) on 16 vCPUs (AMD EPYC), summing to 8.1 min.", "Together these used 9.9 vCPU-hours.", "These runs were for 4 cuts of its faces together."]}}